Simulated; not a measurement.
{"formula": "CsTlVCl6", "space_group": "C2", "property": "magnetic ground state among collinear orders", "method": {"name": "r²SCAN+U+rVV10 (U = 1 eV on V)", "program": "dft", "known_error": "On oxides and halides with a U in our tests, it told rightly whether a magnet has a net moment or is an antiferromagnet in 158 of 184, missed measured ordered moments by 0.3 μB on average, and gave an order to 10 of 11 that really have none. Its competing phases and elements may have used any of our builds. Put on one zero, their energies agreed within 0.13 meV per atom in nine of ten, but about one magnetic run in fifty ended in another state."}, "notes": ["The moments are spins alone, and a site's is that within a sphere whose radius is about 0.4 of its atom's shortest bond.", "The values with spin–orbit coupling rest on a further run, with no atom moved and the spins started along c. All the others leave it out.", "In our tests on five chlorides and bromides, the gap in r²SCAN with a U was up to 1.5 eV too narrow.", "A U can give moments to a compound with one d electron that really has none, as it does the metal SrVO₃, and VO₂, whose ions really pair.", "With a U, an order of the d orbitals can distort a crystal far more than it really does."], "caution": "Some of these results are doubtful; see the notes after them.", "structure": {"cell": {"a": 8.026, "b": 10.474, "c": 6.823, "beta": 95.42}, "sites": [["Cs", "2a", 0, 0, 0], ["Tl", "2b", 0, 0.7393, 0.5], ["V", "2b", 0, 0.3367, 0.5], ["Cl", "4c", 0.1565, 0.4943, 0.6692], ["Cl", "4c", 0.1655, 0.1869, 0.6712], ["Cl", "4c", 0.1799, 0.3338, 0.2471]], "relaxed_in": "r²SCAN+U+rVV10 (U = 1 eV on V)", "starting_structure": "a calculated one from the Alexandria database"}, "values": {"magnetic_order": "ferromagnetic", "kind_of_order_is_decided_in_this_method": false, "net_moment_μB_per_formula_unit": 1.0, "magnetisation_T": 0.041, "site_moments_μB": {"V": 1.01}, "with_spin_orbit": {"sizes_of_spin_moments_μB": {"V": 1.02}, "net_spin_moment_μB_per_formula_unit": 1.0}, "without_it_on_the_same_k_points": {"sizes_of_spin_moments_μB": {"V": 1.01}, "net_spin_moment_μB_per_formula_unit": 1.0}, "list_of_orders": [{"order": "spins opposed in none of the V–V pairs at 6.60 Å and all at 6.82 Å", "energy_meV_per_magnetic_atom": -0.1}, {"order": "parallel spins", "energy_meV_per_magnetic_atom": 0}, {"order": "spins opposed in all of the V–V pairs at 6.60 Å and all at 6.82 Å", "energy_meV_per_magnetic_atom": 0.9}, {"order": "spins opposed in half of the V–V pairs at 6.60 Å and all at 6.82 Å", "energy_meV_per_magnetic_atom": 1.0}]}, "ground_state": {"method": "r²SCAN+U+rVV10", "program": "dft", "energy_above_hull_meV_per_atom": 114}, "notes_on_the_results": {"notes": ["By their coarse meshes of k-points, the list's energies can be several meV off.", "The crystal's relaxation moved far from the starting structure.", "The crystal's relaxation began in space group P312 with 9 atoms in the primitive cell, and didn't keep that symmetry.", "The magnetic order is undecided, since the lowest states are too close to rank with confidence. One of them has opposed spins and no net moment, and the values are for another.", "No state is clearly lower than this one, of those found from 11 collinear starts. The list's distances and energies, per V, are from rougher runs with fewer k-points, on the structure relaxed from parallel spins. With the full k-points, and relaxed only where that promised a gain, the best other state lies 0.1 meV per V lower. That is so slight that parallel spins are shown by convention. In the rougher runs, an opposed order at +1.0 meV per V has a gap in r²SCAN+U+rVV10 that is 0.10 eV wider than parallel spins'. The list leaves out further states, from +1.0 up.", "The electrons with a U may settle in several states, and this is the lowest that a search found in this cell. The orbitals with a U have less symmetry than the starting structure, and the atoms were free to follow. A run that starts from free atoms' orbitals, with high parallel spins, ends instead in a metal. That lies 13 meV per atom above the lowest state that a search of the orbitals finds, with both on a starting guess that a learned potential had relaxed and DFT hadn't."]}}